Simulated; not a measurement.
{"formula": "AgSn(SO4)2", "space_group": "R-3", "property": "dielectric response", "method": {"name": "r²SCAN finite displacements for the vibrations and the Born charges, by forces and Berry phases, and HSE06 perturbation theory for the electronic permittivity, at 0 K, in its magnetic order", "program": "dft", "known_error": "In our tests of this method on magnetic insulators in which HSE06 gave a value, most of them with a U, the electronic permittivity was typically 5% from the measured one (12 crystals, whose mean errors reached 10%), and the static one typically 7% (15, many measured at room temperature, whose mean errors reached 21%)."}, "notes": ["Perturbation theory here doesn't take r²SCAN with spin, so the electronic permittivity is HSE06's, on the same structure.", "The indices and the reflectance, at normal incidence, hold well below the gap and above the vibrations, and the polarisability is by Clausius and Mossotti's relation. A single permittivity is a mean over directions, and the single index and the reflectance follow from the mean electronic permittivity. The principal indices are listed lowest first, and the birefringence is their spread.", "Tensors have x along a and y in the plane of a and b, and a Born tensor is that of the atom at its site's listed position, with a row for each direction of the field. An element's sites are numbered in the structure's order.", "The listed frequencies are harmonic, at Γ and transverse, with each degenerate set given once, and a negative one is imaginary. Stability away from Γ wasn't calculated.", "The values leave out spin–orbit coupling.", "The remaining notes are on the crystal's structure and ground state.", "r²SCAN can choose the wrong magnetic order, or give one to a crystal that really has none."], "caution": "Some of these results are doubtful; see the notes after them.", "values": {"static_permittivity": null, "electronic_permittivity": 3.46, "ionic_permittivity": null, "refractive_index": 1.86, "principal_refractive_indices": [1.859, 1.861, 1.861], "birefringence": 0.002, "reflectance_below_the_gap": 0.09, "electronic_polarisability_Å3_per_formula_unit": 16.3, "static_permittivity_tensor": null, "electronic_permittivity_tensor": [[3.46, 0, 0], [0, 3.46, 0], [0, 0, 3.45]], "born_charges_e": [{"site": "Ag", "mean": 1.54, "tensor": [[1.54, 0, 0], [0, 1.54, 0], [0, 0, 1.56]]}, {"site": "Sn", "mean": 4.38, "tensor": [[4.56, 0.57, 0], [-0.57, 4.56, 0], [0, 0, 4.03]]}, {"site": "S", "mean": 4.11, "tensor": [[4.26, -1.19, 0], [1.19, 4.26, 0], [0, 0, 3.8]]}, {"site": "O1", "mean": -1.56, "tensor": [[-1.19, 0.26, 0], [-0.26, -1.19, 0], [0, 0, -2.29]]}, {"site": "O2", "mean": -1.84, "tensor": [[-2.12, 1.09, 0.98], [0.66, -1.96, -0.58], [0.77, -0.42, -1.43]]}], "infrared_active_frequencies_cm-1": [-70, 48, 49, 129, 142, 247, 414, 558, 588, 943, 965, 1191], "permittivity_that_each_adds": null, "other_optical_frequencies_cm-1": [128, 171, 174, 280, 440, 570, 602, 960, 982, 1247], "highest_polar_longitudinal_frequency_cm-1": 1262}, "structure": {"cell": {"a": 4.923, "c": 21.672}, "sites": [["Ag", "3a", 0, 0, 0], ["Sn", "3b", 0, 0, 0.5], ["S", "6c", 0, 0, 0.2529], ["O", "6c", 0, 0, 0.3197], ["O", "18f", 0.0093, 0.2897, 0.7714]], "relaxed_in": "r²SCAN", "starting_structure": "a calculated one from the Alexandria database"}, "ground_state": {"method": "r²SCAN", "program": "dft", "energy_above_hull_meV_per_atom": 108, "magnetic_order": "antiferromagnetic"}, "notes_on_the_results": {"notes": ["The static permittivity is too unsure to count as a result. A vibration at Γ is imaginary, at 70i cm⁻¹, so in r²SCAN the crystal would distort, unless zero-point motion or heat holds it. The ions' response holds only at a minimum. From the electrons and the real vibrations alone, the static permittivity would be 14.8 in the plane of a and b and 16.4 along c, with a mean of 15.3. That leaves out a polar vibration that came out imaginary or at zero, so a real crystal's value may be far higher for a field along that vibration's dipole.", "The lowest optical vibration's kinetic energy is 92% O, and the highest one's 57% O and 43% S.", "By site, the lowest vibration's kinetic energy is 49% O2 and 43% O1.", "Where the gap without exact exchange is narrow or closed, as it is here, HSE06's electronic permittivity can be far off.", "The structure's symmetry forbids piezoelectricity.", "A comparison in PBEsol, on the crystal relaxed again, gave no result. In PBEsol the crystal has no gap, so it screens a steady field completely. That relaxation, and any run in PBEsol with phonons or Berry phases, count in this record's times, but not in its values.", "The remaining notes are on the crystal's structure and ground state.", "In r²SCAN, a gap as narrow as this crystal's is often half the real one, or less."]}, "run_times": {"this_property": ["r²SCAN finite-difference Γ-point phonons with their ground state (24 atoms, 128 k-points, spin-polarised): 15 min on 16 vCPUs (Intel Xeon).", "r²SCAN single point with Berry-phase polarisation, 13 runs (24 atoms, 8×8×8 k-mesh, spin-polarised): 42 s to 4.9 min each on 16 vCPUs, summing to 38 min.", "HSE06 single point (24 atoms, 49 k-points, spin-polarised): 64 s on 16 vCPUs (Intel Xeon).", "HSE06 DFPT permittivity and Born charges with their ground state (24 atoms, 49 k-points, further k-points of its own for the field's response, spin-polarised): 15 min on 32 vCPUs (Intel Xeon).", "PBEsol single point (24 atoms, 49 k-points, spin-polarised): 22 s on 4 vCPUs (Intel Xeon).", "PBEsol relaxation, 2 runs (24 atoms, spin-polarised): 22 s (128 k-points, 9 steps) and 71 s (324 k-points, 2 steps) on 16 vCPUs (Intel Xeon).", "PBEsol single point with band energies (24 atoms, 324 k-points, bands at 134 k-points, spin-polarised): 28 s on 16 vCPUs (Intel Xeon).", "Together these used 23 vCPU-hours."]}}